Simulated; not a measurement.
{"formula": "Hf3ZrPd2", "space_group": "P4mm", "property": "relaxed structure and formation energy", "method": {"name": "r²SCAN", "program": "dft", "known_error": "On alloys and other crystals with few anions or none in our tests, it missed measured formation enthalpies by 0.05 eV per atom and volumes by 1.5% on average. Its competing phases and elements may have used one too. Put on one zero, their energies agreed within 0.13 meV per atom in nine of ten, but about one magnetic run in fifty ended in another state."}, "notes": ["A learned potential took the relaxation's first steps, and DFT finished it. No distortion of lower symmetry was looked for, except any that an order of spins or orbitals brings, so the crystal may be unstable against one.", "The values with spin–orbit coupling rest on a further run, with no atom moved. All the others leave it out.", "The hull is built from a list of measured and predicted phases of these elements, in the same method. Most of those were relaxed by a learned potential and then loosely by DFT, which in a few left the potential's cell as it was.", "In our tests the cohesive energies of 22 transition metals missed by 0.4 eV per atom on average, and a compound carries its elements' errors in proportion.", "The states at the Fermi level are averaged over about 0.1 eV.", "A label such as Hf1 counts that element's sites, in the structure's order.", "The formation energy is relative to hcp Hf, ω-Zr (lower in r²SCAN than its usual form) and fcc Pd (ferromagnetic in r²SCAN, unlike the real metal; the moments lower that metal by about 10 meV per Pd atom).", "Our list of phases has no other structure of this formula, so none was compared."], "values": {"formation_energy_eV_per_atom": -0.509, "energy_above_hull_meV_per_atom": 0, "cohesive_energy_eV_per_atom": 6.01, "band_gap_eV": 0.0, "states_at_fermi_level_per_eV_per_atom": 0.58, "unenhanced_sommerfeld_coefficient_mJ_per_K2_per_mol_of_atoms": 1.37, "density_g_per_cm3": 11.94, "volume_Å3_per_atom": 19.46, "magnetic_order": "none", "formation_energy_with_spin_orbit_eV_per_atom": -0.511, "band_gap_with_spin_orbit_eV": 0.0, "states_at_fermi_level_with_spin_orbit_per_eV_per_atom": 0.58, "dimensions_of_bonding": 3, "is_polar": true, "nearest_neighbours_Å": {"Hf–Pd": 2.86, "Zr–Pd": 2.93}, "neighbours": {"Hf1": "4 Pd at 2.86 Å, 4 Zr at 3.08 Å and 5 Hf (4 at 3.28 and 1 at 3.39 Å)", "Hf2": "4 Pd at 2.88 Å and 9 Hf (4 at 3.05, 4 at 3.28 and 1 at 3.39 Å)", "Hf3": "4 Pd at 2.86 Å, 8 Hf (4 at 3.05 and 4 at 3.28 Å) and 1 Zr at 3.44 Å", "Zr": "4 Pd at 2.93 Å, 5 Hf (4 at 3.08 and 1 at 3.44 Å) and 4 Zr at 3.28 Å", "Pd1": "4 Hf at 2.86 Å, 4 Zr at 2.93 Å and 4 Pd at 3.28 Å", "Pd2": "8 Hf (4 at 2.86 and 4 at 2.88 Å) and 4 Pd at 3.28 Å"}, "lowest_mixture_of_other_formulas": [{"formula": "Hf2Pd", "space_group": "I4/mmm", "share_of_atoms": 0.5, "formation_energy_eV_per_atom": -0.514, "structure_is_from": "the Materials Project"}, {"formula": "HfZrPd", "space_group": "I4mm", "share_of_atoms": 0.5, "formation_energy_eV_per_atom": -0.505, "structure_is_from": "Alexandria"}], "energy_above_that_mixture_meV_per_atom": 0}, "structure": {"cell": {"a": 3.284, "c": 10.824}, "sites": [["Hf", "1a", 0, 0, 0], ["Hf", "1a", 0, 0, 0.3128], ["Hf", "1b", 0.5, 0.5, 0.4955], ["Zr", "1b", 0.5, 0.5, 0.8135], ["Pd", "1a", 0, 0, 0.6491], ["Pd", "1b", 0.5, 0.5, 0.1547]], "relaxed_in": "r²SCAN", "before_relaxation": {"source": "a calculated one from the Open Quantum Materials Database", "space_group": "P4mm", "cell": {"a": 3.305, "c": 10.732}, "sites": [["Hf", "1a", 0, 0, 0], ["Hf", "1a", 0, 0, 0.3134], ["Hf", "1b", 0.5, 0.5, 0.4961], ["Zr", "1b", 0.5, 0.5, 0.8149], ["Pd", "1a", 0, 0, 0.6506], ["Pd", "1b", 0.5, 0.5, 0.1543]]}}, "notes_on_the_results": {"notes": ["The relaxed crystal is itself among the listed phases, one from OQMD.", "No lower state came from starting with parallel spins."]}, "run_times": {"relaxation_and_ground_state": ["The learned potential PET-MAD, first guess at the structure, which DFT may not use (6 atoms): 11 s on 4 vCPUs (AMD EPYC).", "r²SCAN single point, 5 runs (6 atoms): from 12 s (256 k-points, light settings) to 22 s (726 k-points) on 4 vCPUs (AMD EPYC), summing to 87 s.", "r²SCAN relaxation (6 atoms, 324 k-points, 5 steps): 26 s on 4 vCPUs (AMD EPYC).", "r²SCAN single point with band energies (6 atoms, 392 k-points, bands at 198 k-points): 34 s on 4 vCPUs (AMD EPYC).", "r²SCAN single point with density of states (6 atoms, 243 k-points, 1,944-point k-mesh for the density of states): 20 s on 4 vCPUs (AMD EPYC).", "r²SCAN+SOC single point with density of states (6 atoms, 243 k-points, 1,944-point k-mesh for the density of states): 42 s on 16 vCPUs (AMD EPYC).", "Together these used 23 vCPU-minutes."]}}